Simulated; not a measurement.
{"subject": "A step of wet etching: the Zr–N bond of ZrF₃–NH₂, attacked in water by HF, with 3 further water molecules", "context": "The cluster is a free molecule that stands for one site of the oxidised surface of a nitride of Zr, with no lattice to hold it. A metal starts with at most four neighbours here, fewer than it has in many solids, and so may react far more easily than its film. Its levels include its uptake of water, which is taken to be fast, so they aren't like for like with a nonmetal's. It can take up only the case's own few waters, which it shares with any second metal, so it may still have too few. The etchant is met in dilute HF. Clusters and etchants are crossed systematically, so this needn't be a workable etch, and one step's rate isn't a film's etch rate.", "cluster_smiles": "[F][Zr:1]([F])([F])[NH2:2]", "etchant_smiles": "[FH:3]", "numbered_atoms": "1 is the centre, 2 leaves it, and 3 or an atom like it attacks. Protons on N, O, S and halogens are free to move, so the names are of the starting forms.", "total_charge": 0, "method": {"search": "A learned potential (OrbMol-v2), with a correction for the solvent that we fitted to DFT, searched at random for the complexes, intermediates and saddles, with protons passing directly or by way of the other molecules. It kept only paths on which the named etchant breaks the named bond, though a water may bind the centre too, and which leave the cluster's other bonds whole. So an attack by another of the molecules, on another bond or on a capping group may be faster. Most of that search ran on a quicker network that we taught to copy the potential, which then refined the lowest. A second search tried more of the waters on each metal, and other ways of sharing them and their protons, at the minima and saddles of the likelier paths, and a third did so again at those that then seemed to decide the barrier. DFT converged those that seemed clearly lower, and ωB97M-V chose among them. B3LYP-D4 binds each of a metal's ligands about 10 kJ/mol more weakly than ωB97M-V. That, and its liking for H₃O⁺, were then allowed for in choosing those forms, the paths and the side wells. All structures are closed shells, so no path by way of radicals, or of the solid's own electrons and holes, was searched.", "structures_and_vibrations": "B3LYP-D4 in PySCF, in a C-PCM continuum of water with SMD's radii (but at least 2 Å for metals), then converged the lowest candidates, followed each saddle downhill to both its ends by relaxations in short steps, and gave the vibrations, by differences of its forces. Its basis is def2-SVP on H to F, and def2-TZVP on heavier atoms without the main groups' f functions, with diffuse functions on N, chalcogens and halogens. Every structure, vibration and energy here is from DFT or beyond. ", "energies": "Final energies are single points by PySCF, in the def2-TZVPD basis with density fitting, in SMD's continuum of water at 25 °C, with SMD18's radii for Br and I and at least 2 Å for each metal. Elements past Kr have def2's scalar-relativistic core potentials, and there is no other relativity, no spin–orbit coupling and no counterpoise correction. The second continuum is C-PCM, with 1.2 times the van der Waals radii (1.32 Å for H, and at least 2.4 Å for metals) and no surface tensions. The values in a vacuum are on the same structures. There most ions with two or more negative charges don't bind their last electrons, which only the basis holds in. CCSD(T) is a composite estimate of its basis limit in a vacuum, with ωB97M-V's solvation energy added: Hartree–Fock in quadruple zeta, MP2's correlation extrapolated from triple and quadruple zeta (both by PySCF), and Psi4's DLPNO-CCSD(T) less its local MP2 in triple zeta, with its normal cut-offs, but for a tight one on pairs and looser ones on triples. The bases are jun-cc-pV(n+d)Z for H, B to F and Al to Cl, cc-pwCVnZ for the d block, and aug-cc-pwCVnZ less its highest diffuse shell for the heavier p block, with core potentials from Cu on. The d block's outer cores and the heavier p block's d shells are correlated, and other cores are frozen. On 14 small reactions of ours, the local approximation was 0.014 eV (0.6% of their mean size) from canonical CCSD(T) on average, and at most 0.04 eV (3%), and bound every complex a little too weakly.", "charges_and_bond_orders": "Charges, Wiberg's bond orders (both in intrinsic atomic orbitals) and frontier levels are ωB97M-V's in SMD. Atoms are numbered by their lines in that point's own structure, and angles are in degrees.", "free_energies": "A free energy adds to each method's energy the zero-point and thermal terms of a rigid rotor and harmonic oscillator, with Grimme's free-rotor entropy for soft modes, at 1 mol/L. Each state is the lowest arrangement that was found for it, with no symmetry number or entropy of conformers, so values are for one bond. Changes of conformer and of hydrogen bonds, the moves of protons away from an intermediate's centre or within the reactants' and products' complexes, and a metal's uptake of water are all taken to be fast.", "barriers_and_rates": "The barrier is the largest rise in free energy along the path, from the separate reactants, their complex, or any intermediate that is reached before that rise's top. B3LYP-D4, with estimated thermal terms, judges which minima off the path are so reached. But where such a minimum seemed deep enough to raise the barrier, and its way in lay within about 30 kJ/mol of that top, ωB97M-V at 25 °C settles it for all methods. Every method's barrier is along the path that is lowest by ωB97M-V, which needn't be its own lowest. Rates are Eyring's, with no tunnelling or recrossing. The continuum is that of pure water at 25 °C at every temperature, which is a rough stand-in for a hot or concentrated bath, and its own entropy is counted in the energy. Bringing molecules together costs a gas's entropy here, so a barrier from the separate reactants probably grows too fast with temperature, by roughly 15 kJ/mol in 100 K, and these rates give no reliable activation energy."}, "known_errors": "These calculations missed their check against measurements, in every method. On 31 measured rates of molecules in water, ωB97M-V's barriers are 13 kJ/mol (17%) off on average, which is over a hundredfold in rate. It orders 49 of 53 clearly different pairs of molecules' rates rightly, but its differences are about as far off as the measured ones are large. Against 19 etch rates of Si, Ge and their compounds, each taken as one site's barrier, it's 27 kJ/mol (30%) off, and orders only 16 of 21 clear pairs rightly, so it doesn't predict selectivities. Its 22 activation energies are 30 kJ/mol (51%) too low on average. No molecule tested an oxidation, fluoride's attack on Si, or any bond of Si or Ge but Si–O, and nothing tested HfO₂, ZrO₂, a low-k film or any III–V compound but AlN. For metals, ωB97M-V's barriers are 15 kJ/mol (29%) too low on average for eight exchanges on dissolved Al and Ga. Against nine etch rates of metals' oxides they are 44 (54%) too low, and order only 8 of 14 clear pairs rightly. In our own tests, three new searches in place of the one, with an earlier and less thorough way of following them up, moved 102 barriers by 4 kJ/mol (6%) on average, 13 of them by over 10, and by at most 26. Converging and vibrating the structures again in a triple-zeta basis on every atom moved 21 smaller cases' barriers by 1.2 kJ/mol (1.4%) on average, and by at most 4. The forces leave out the grid's response. Adding it, on a finer grid, moved 34 structures' free energies by 0.3 kJ/mol on average (0.4% of a typical barrier), and by at most 3.", "separate_reactants": {"about": "The zero of every level is the cluster alone at 1 mol/L, and the etchant together with its waters at 1 mol/L, each in the continuum. Its metal has taken up no more water there, so the other levels include any that it then binds.", "cluster": {"centre": "Zr2", "centre's_charge": 2.0, "centre's_neighbours": [{"atoms": "Zr2–N1", "group": "NH₂, which leaves", "length_ang": 2.019, "bond_order": 1.03, "charge": -0.97, "hydrogen_bonds_accepted": 0}, {"atoms": "Zr2–F3", "group": "F", "length_ang": 1.951, "bond_order": 0.75, "charge": -0.55, "hydrogen_bonds_accepted": 0, "angle_from_the_leaving_atom": 108}, {"atoms": "Zr2–F4", "group": "F", "length_ang": 1.948, "bond_order": 0.76, "charge": -0.55, "hydrogen_bonds_accepted": 0, "angle_from_the_leaving_atom": 109}, {"atoms": "Zr2–F5", "group": "F", "length_ang": 1.958, "bond_order": 0.73, "charge": -0.56, "hydrogen_bonds_accepted": 0, "angle_from_the_leaving_atom": 107}], "highest_filled_eV": -9.881, "lowest_empty_eV": 0.636}, "etchant_with_its_waters": {"molecules": "HF + 3 H₂O", "highest_filled_eV": -11.694}}, "mechanism": "binding first: the metal takes a new group, beside its waters or in place of one, and the bond breaks afterwards", "lowest_path_found": [{"point": "the reactants' complex", "molecules": "ZrH₇NO₂F₃⁺ + F⁻ + H₂O", "free_energy_at_25_C_kJ_per_mol": {"ωB97M-V": -143.0, "PBE0-D3(BJ)": -130.7, "r²SCAN-D4": -145.1, "LC-ωPBE-D3(BJ)": -147.0, "CCSD(T)": -140.3, "ωB97M-V in C-PCM": -166.2}, "energy_without_thermal_terms_by_ωB97M-V_kJ_per_mol": -200.7, "centre": "Zr2", "centre's_charge": 1.91, "centre's_neighbours": [{"atoms": "Zr2–N5", "group": "NH₃, which leaves", "length_ang": 2.369, "bond_order": 0.34, "charge": -0.81, "hydrogen_bonds_accepted": 0}, {"atoms": "Zr2–F1", "group": "F", "length_ang": 1.968, "bond_order": 0.72, "charge": -0.56, "hydrogen_bonds_accepted": 0, "angle_from_the_leaving_atom": 84}, {"atoms": "Zr2–F3", "group": "F", "length_ang": 1.973, "bond_order": 0.73, "charge": -0.55, "hydrogen_bonds_accepted": 0, "angle_from_the_leaving_atom": 172}, {"atoms": "Zr2–F4", "group": "F", "length_ang": 1.976, "bond_order": 0.71, "charge": -0.56, "hydrogen_bonds_accepted": 0, "angle_from_the_leaving_atom": 86}, {"atoms": "Zr2–O7", "group": "OH₂", "length_ang": 2.234, "bond_order": 0.38, "charge": -0.72, "hydrogen_bonds_accepted": 0, "angle_from_the_leaving_atom": 84}, {"atoms": "Zr2–O9", "group": "OH₂", "length_ang": 2.144, "bond_order": 0.5, "charge": -0.77, "hydrogen_bonds_accepted": 0, "angle_from_the_leaving_atom": 79}]}, {"point": "saddle 1", "what": "Between the two ends of its descents, Zr2–F6 forms and H14 moves from F6 to O7.", "unstable_mode_per_cm": "121i", "that_mode_mostly_changes": ["Zr2–F6"], "free_energy_at_25_C_kJ_per_mol": {"ωB97M-V": -102.3, "PBE0-D3(BJ)": -88.1, "r²SCAN-D4": -107.4, "LC-ωPBE-D3(BJ)": -102.7, "CCSD(T)": -97.3, "ωB97M-V in C-PCM": -120.2}, "energy_without_thermal_terms_by_ωB97M-V_kJ_per_mol": -178.7, "centre": "Zr2", "centre's_charge": 1.92, "centre's_neighbours": [{"atoms": "Zr2–N5", "group": "NH₃, which leaves", "length_ang": 2.327, "bond_order": 0.42, "charge": -0.77, "hydrogen_bonds_accepted": 0}, {"atoms": "Zr2–F1", "group": "F", "length_ang": 1.972, "bond_order": 0.7, "charge": -0.57, "hydrogen_bonds_accepted": 0, "angle_from_the_leaving_atom": 78}, {"atoms": "Zr2–F3", "group": "F", "length_ang": 1.968, "bond_order": 0.72, "charge": -0.56, "hydrogen_bonds_accepted": 0, "angle_from_the_leaving_atom": 82}, {"atoms": "Zr2–F4", "group": "F", "length_ang": 1.97, "bond_order": 0.7, "charge": -0.57, "hydrogen_bonds_accepted": 0, "angle_from_the_leaving_atom": 81}, {"atoms": "Zr2–F6", "group": "F", "length_ang": 3.041, "bond_order": 0.07, "charge": -0.7, "hydrogen_bonds_accepted": 2, "angle_from_the_leaving_atom": 146}, {"atoms": "Zr2–O7", "group": "OH₂", "length_ang": 2.236, "bond_order": 0.39, "charge": -0.74, "hydrogen_bonds_accepted": 0, "angle_from_the_leaving_atom": 147}, {"atoms": "Zr2–O9", "group": "OH₂", "length_ang": 2.245, "bond_order": 0.38, "charge": -0.72, "hydrogen_bonds_accepted": 0, "angle_from_the_leaving_atom": 124}], "other_changing_bonds": [{"atoms": "F6–H14", "length_ang": 1.409, "bond_order": 0.21}, {"atoms": "O7–H14", "length_ang": 1.043, "bond_order": 0.61}]}, {"point": "intermediate 1", "what": "an intermediate with the bond whole, and a new group other than water on the metal", "molecules": "ZrH₅NOF₄ + 2 H₂O", "free_energy_at_25_C_kJ_per_mol": {"ωB97M-V": -180.4, "PBE0-D3(BJ)": -163.3, "r²SCAN-D4": -177.0, "LC-ωPBE-D3(BJ)": -180.9, "CCSD(T)": -183.1, "ωB97M-V in C-PCM": -206.1}, "energy_without_thermal_terms_by_ωB97M-V_kJ_per_mol": -247.0, "centre": "Zr2", "centre's_charge": 1.91, "centre's_neighbours": [{"atoms": "Zr2–N5", "group": "NH₃, which leaves", "length_ang": 2.38, "bond_order": 0.34, "charge": -0.81, "hydrogen_bonds_accepted": 0}, {"atoms": "Zr2–F1", "group": "F", "length_ang": 1.97, "bond_order": 0.72, "charge": -0.56, "hydrogen_bonds_accepted": 0, "angle_from_the_leaving_atom": 85}, {"atoms": "Zr2–F3", "group": "F", "length_ang": 1.986, "bond_order": 0.67, "charge": -0.59, "hydrogen_bonds_accepted": 0, "angle_from_the_leaving_atom": 84}, {"atoms": "Zr2–F4", "group": "F", "length_ang": 1.979, "bond_order": 0.71, "charge": -0.56, "hydrogen_bonds_accepted": 0, "angle_from_the_leaving_atom": 175}, {"atoms": "Zr2–F6", "group": "F", "length_ang": 2.015, "bond_order": 0.6, "charge": -0.58, "hydrogen_bonds_accepted": 1, "angle_from_the_leaving_atom": 82}, {"atoms": "Zr2–O8", "group": "OH₂", "length_ang": 2.244, "bond_order": 0.37, "charge": -0.73, "hydrogen_bonds_accepted": 0, "angle_from_the_leaving_atom": 83}]}, {"point": "saddle 2", "what": "Between the two ends of its descents, Zr2–N5 breaks.", "unstable_mode_per_cm": "154i", "that_mode_mostly_changes": ["Zr2–N5"], "free_energy_at_25_C_kJ_per_mol": {"ωB97M-V": -140.9, "PBE0-D3(BJ)": -117.4, "r²SCAN-D4": -137.1, "LC-ωPBE-D3(BJ)": -134.6, "CCSD(T)": -141.1, "ωB97M-V in C-PCM": -168.8}, "energy_without_thermal_terms_by_ωB97M-V_kJ_per_mol": -209.4, "centre": "Zr2", "centre's_charge": 1.89, "centre's_neighbours": [{"atoms": "Zr2–N5", "group": "NH₃, which leaves", "length_ang": 3.066, "bond_order": 0.1, "charge": -0.85, "hydrogen_bonds_accepted": 1}, {"atoms": "Zr2–F1", "group": "F", "length_ang": 1.992, "bond_order": 0.66, "charge": -0.59, "hydrogen_bonds_accepted": 0, "angle_from_the_leaving_atom": 80}, {"atoms": "Zr2–F3", "group": "F", "length_ang": 1.988, "bond_order": 0.67, "charge": -0.58, "hydrogen_bonds_accepted": 0, "angle_from_the_leaving_atom": 67}, {"atoms": "Zr2–F4", "group": "F", "length_ang": 1.996, "bond_order": 0.64, "charge": -0.6, "hydrogen_bonds_accepted": 0, "angle_from_the_leaving_atom": 77}, {"atoms": "Zr2–F6", "group": "F", "length_ang": 1.976, "bond_order": 0.71, "charge": -0.56, "hydrogen_bonds_accepted": 0, "angle_from_the_leaving_atom": 154}, {"atoms": "Zr2–O7", "group": "OH₂", "length_ang": 2.29, "bond_order": 0.32, "charge": -0.73, "hydrogen_bonds_accepted": 0, "angle_from_the_leaving_atom": 60}, {"atoms": "Zr2–O9", "group": "OH₂", "length_ang": 2.292, "bond_order": 0.33, "charge": -0.71, "hydrogen_bonds_accepted": 0, "angle_from_the_leaving_atom": 131}], "other_imaginary_modes_counted_as_real_per_cm": ["21i"]}, {"point": "the products' complex", "molecules": "ZrH₃O₂F₄⁻ + NH₄⁺ + H₂O", "free_energy_at_25_C_kJ_per_mol": {"ωB97M-V": -188.6, "PBE0-D3(BJ)": -168.1, "r²SCAN-D4": -186.3, "LC-ωPBE-D3(BJ)": -185.6, "CCSD(T)": -189.4, "ωB97M-V in C-PCM": -219.1}, "energy_without_thermal_terms_by_ωB97M-V_kJ_per_mol": -255.8, "centre": "Zr2", "centre's_charge": 1.81, "centre's_neighbours": [{"atoms": "Zr2–N5", "group": "NH₄, which leaves", "length_ang": 4.209, "bond_order": 0, "charge": -0.61, "hydrogen_bonds_accepted": 0}, {"atoms": "Zr2–F1", "group": "F", "length_ang": 2.011, "bond_order": 0.62, "charge": -0.62, "hydrogen_bonds_accepted": 0}, {"atoms": "Zr2–F3", "group": "F", "length_ang": 2.009, "bond_order": 0.62, "charge": -0.62, "hydrogen_bonds_accepted": 0}, {"atoms": "Zr2–F4", "group": "F", "length_ang": 2.052, "bond_order": 0.54, "charge": -0.61, "hydrogen_bonds_accepted": 1}, {"atoms": "Zr2–F6", "group": "F", "length_ang": 2.056, "bond_order": 0.53, "charge": -0.61, "hydrogen_bonds_accepted": 1}, {"atoms": "Zr2–O7", "group": "OH", "length_ang": 1.951, "bond_order": 0.97, "charge": -0.81, "hydrogen_bonds_accepted": 0}, {"atoms": "Zr2–O9", "group": "OH₂", "length_ang": 2.351, "bond_order": 0.28, "charge": -0.73, "hydrogen_bonds_accepted": 0}]}], "barrier": {"at_25_C_kJ_per_mol": {"ωB97M-V": 40.8, "PBE0-D3(BJ)": 45.9, "r²SCAN-D4": 39.9, "LC-ωPBE-D3(BJ)": 46.3, "CCSD(T)": 43.0, "ωB97M-V in C-PCM": 46.0}, "range_over_the_methods_kJ_per_mol": 6.4, "that_range_as_percent_of_ωB97M-V's_barrier": 16, "by_ωB97M-V_it_runs": "from the reactants' complex to saddle 1", "its_parts_by_ωB97M-V_kJ_per_mol": {"energy_in_a_vacuum": 38.5, "the_continuum": -16.5, "zero_point_energy": 11.6, "thermal_enthalpy": -5.1, "minus_T_times_entropy": 12.2}, "the_same_rise_by_the_structures'_B3LYP-D4_kJ_per_mol": 46.2}, "rates": [{"celsius": 25, "barrier_by_ωB97M-V_kJ_per_mol": 40.8, "log10_of_the_rate_per_second_with_1_mol_per_L_of_etchant": {"ωB97M-V": 5.7, "PBE0-D3(BJ)": 4.7, "r²SCAN-D4": 5.8, "LC-ωPBE-D3(BJ)": 4.7, "CCSD(T)": 5.3, "ωB97M-V in C-PCM": 4.7}}, {"celsius": 80, "barrier_by_ωB97M-V_kJ_per_mol": 42.5, "log10_of_the_rate_per_second_with_1_mol_per_L_of_etchant": {"ωB97M-V": 6.6, "PBE0-D3(BJ)": 6.0, "r²SCAN-D4": 6.9, "LC-ωPBE-D3(BJ)": 5.9, "CCSD(T)": 6.3, "ωB97M-V in C-PCM": 5.8}}], "net_reaction": {"about": "That bond's reaction with the neutral reagent, between separate molecules in the continuum with no explicit water, each at 1 mol/L but for water, which is pure. Against eight measured equilibria, ωB97M-V's net reactions are 28 kJ/mol (109%) too favourable for the four in which HF replaces a borate's OH, and 6 (47%) off on average for the rest. Against the NBS tables (Wagman et al., J. Phys. Chem. Ref. Data 11, Suppl. 2, 1982), ωB97M-V in SMD hydrates a lone HF 14 kJ/mol (43%) too weakly, and a water 4 kJ/mol (16%) too strongly, which by itself makes the side with HF too high.", "smiles": "F + [NH2][Zr]([F])([F])[F] >> N + [F][Zr]([F])([F])[F]", "free_energy_at_25_C_kJ_per_mol": {"ωB97M-V": -114.7, "PBE0-D3(BJ)": -110.2, "r²SCAN-D4": -118.5, "LC-ωPBE-D3(BJ)": -118.8, "CCSD(T)": -113.5, "ωB97M-V in C-PCM": -104.1}, "energy_without_thermal_terms_by_ωB97M-V_kJ_per_mol": -117.9}, "starts_in_the_search": 10370, "series": ["MF₃–NH₂, in which what changes is the element M", "ZrF₃–NH₂ with each etchant"], "structures_ang": {"the separate cluster": ["N 1.111 -0.563 -0.084", "Zr -0.658 0.401 0.059", "F -1.126 1.073 -1.712", "F -0.545 1.754 1.455", "F -2.010 -0.934 0.532", "H 1.375 -1.161 -0.870", "H 1.853 -0.569 0.619"], "the reactants' complex": ["F 0.002 -2.178 2.350", "Zr 0.103 -1.633 0.461", "F 1.460 -2.946 -0.110", "F -1.569 -2.544 -0.067", "N -1.273 0.168 1.148", "F 1.291 2.231 0.477", "O -0.108 -0.700 -1.558", "O 0.123 1.870 -1.827", "O 1.564 -0.088 0.739", "H -0.877 0.690 1.936", "H -2.193 -0.165 1.453", "H -1.441 0.851 0.404", "H -0.031 0.305 -1.700", "H -0.793 -1.024 -2.165", "H 0.538 2.124 -0.958", "H -0.745 2.302 -1.838", "H 2.501 -0.311 0.621", "H 1.448 1.047 0.632"], "saddle 1": ["F 2.100 1.052 0.552", "Zr 0.749 -0.265 -0.025", "F 1.047 -2.155 0.434", "F -0.286 -0.579 -1.672", "N 2.507 -0.694 -1.488", "F -1.924 -1.249 1.040", "O 0.021 -0.304 2.089", "O -3.015 0.827 0.008", "O -0.532 1.577 -0.103", "H 2.327 -1.501 -2.092", "H 3.383 -0.883 -0.989", "H 2.689 0.105 -2.104", "H -0.137 0.560 2.503", "H -0.909 -0.717 1.861", "H -1.532 1.397 -0.120", "H -2.705 -0.048 0.389", "H -0.382 2.256 0.575", "H -3.400 0.619 -0.857"], "intermediate 1": ["F 1.456 -2.580 1.574", "Zr -0.133 -1.472 1.217", "F -1.141 -2.898 0.273", "F -1.068 -1.629 2.955", "N 0.867 -1.107 -0.911", "F 0.771 0.284 1.622", "O 1.392 2.300 -0.089", "O -1.729 -0.125 0.396", "O -1.074 1.861 -1.146", "H 1.833 -0.777 -0.834", "H 0.367 -0.406 -1.466", "H 1.297 1.574 0.565", "H -0.167 2.111 -0.830", "H 2.113 2.020 -0.673", "H -2.543 -0.525 0.051", "H 0.894 -1.961 -1.477", "H -1.618 2.656 -1.034", "H -1.516 0.674 -0.194"], "saddle 2": ["F 2.117 1.569 0.180", "Zr 0.482 0.805 1.023", "F 1.583 0.142 2.539", "F -0.831 -0.628 1.475", "N 2.006 -1.770 0.355", "F 0.043 2.379 2.133", "O 0.347 -0.076 -1.087", "O -2.317 -0.051 -1.669", "O -1.250 1.847 -0.058", "H 1.538 -2.674 0.467", "H 2.416 -1.546 1.264", "H 2.791 -1.925 -0.284", "H -1.830 2.422 0.465", "H 0.866 -0.897 -0.913", "H -2.935 -0.689 -1.276", "H -1.822 1.292 -0.646", "H -2.653 0.120 -2.564", "H -0.554 -0.321 -1.404"], "the products' complex": ["F -2.005 2.359 0.994", "Zr -1.737 0.427 0.507", "F -2.922 0.653 -1.100", "F -0.105 0.374 1.750", "N 1.549 -1.737 -0.991", "F -1.047 -1.341 -0.284", "O -3.035 -0.358 1.734", "O 2.138 0.702 0.343", "O -0.152 1.279 -1.005", "H 1.951 -2.604 -0.619", "H 0.527 -1.691 -0.772", "H 2.004 -0.913 -0.547", "H -0.305 2.173 -1.350", "H -3.707 -0.758 2.294", "H 1.691 -1.707 -2.006", "H 2.865 1.265 0.645", "H 0.783 1.255 -0.685", "H 1.506 0.621 1.093"]}, "run_times": ["search by a learned potential (OrbMol-v2) plus a model of solvation, 5 runs (11 to 18 atoms): 125 to 947 s each on 16 vCPUs (AMD EPYC).", "convergence of saddles, with the descents to their ends, by B3LYP-D4 in C-PCM water, in PySCF, 2 runs (18 atoms): 377 to 564 s each on 8 vCPUs (AMD EPYC, Intel Xeon).", "relaxation of the lowest candidates by B3LYP-D4 in C-PCM water, in PySCF, 3 runs (18 atoms): 226 to 380 s each on 8 vCPUs (AMD EPYC).", "vibrations by B3LYP-D4 in C-PCM water, in PySCF, 5 runs (18 atoms): 267 to 577 s each on 16 vCPUs (AMD EPYC, Intel Xeon).", "def2-TZVPD single points in PySCF, in four functionals in SMD water, and in ωB97M-V also in C-PCM and a vacuum, 11 runs (2 to 18 atoms): 11 to 433 s each on 4 vCPUs (AMD EPYC, Intel Xeon).", "search by a learned potential (OrbMol-v2) plus a model of solvation, 4 runs (2 to 7 atoms): 11 to 141 s each on 4 vCPUs (AMD EPYC).", "relaxation of the lowest candidates by B3LYP-D4 in C-PCM water, in PySCF, 9 runs (2 to 11 atoms): 12 to 117 s each on 4 vCPUs (AMD EPYC, Intel Xeon).", "vibrations by B3LYP-D4 in C-PCM water, in PySCF, 6 runs (2 to 11 atoms): 7 to 113 s each on 4 vCPUs (AMD EPYC, Intel Xeon)."]}